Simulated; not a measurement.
{"formula": "Bi(HSeO3)(SeO3)", "space_group": "Cmc2_1", "property": "large polarons", "method": {"name": "r²SCAN+rVV10, by Fröhlich's model and Feynman's solution of it, from the band masses, the Born charges and the vibrations at Γ, with the response to a field in r²SCAN", "program": "dft", "known_error": "In our tests on six simple semiconductors and halides, the electrons' coupling lay within 20% of the value that follows from measurements in five (listed by Devreese, arXiv:cond-mat/0004497) and was half of it in CuCl (whose measured phonon we took from memory), and holes, edges of d or f bands and compounds of Pb, Bi or Po weren't tested."}, "notes": ["Spin–orbit coupling is left out. Where an edge is made of the levels of Bi or Se, other than s levels, it can change that carrier's mass severalfold, and the other values change with the mass.", "Masses are in electron masses, at the polar phonons' energy from each band edge, and α is the Fröhlich coupling. The model leaves out short-range forces, which can trap a carrier whatever its α.", "Here k is in the reciprocal vectors of the cell that is given.", "The remaining notes are on the crystal's structure and ground state.", "Without spin–orbit coupling, a wide gap in r²SCAN+rVV10 of an oxide of Bi is typically within about 10% of the measured edge of absorption.", "With spin–orbit coupling a gap in r²SCAN+rVV10 is usually too narrow, so it needn't be nearer the real one than the gap without."], "caution": "Some of these results are doubtful; see the notes after them.", "values": {"electron_frohlich_coupling": null, "electron_polaron_binding_meV": null, "electron_polaron_mass_m_e": null, "hole_frohlich_coupling": 5.41, "hole_polaron_binding_meV": 255, "hole_polaron_mass_m_e": null, "mean_longitudinal_polar_phonon_meV": 44}, "structure": {"cell": {"a": 5.704, "b": 6.706, "c": 17.17}, "sites": [["Bi", "4a", 0, -0.0634, 0], ["H", "4a", 0, 0.2844, 0.2859], ["Se", "4a", 0, 0.3576, 0.1072], ["Se", "4a", 0, 0.5528, 0.3684], ["O", "4a", 0, 0.2602, 0.0119], ["O", "4a", 0, 0.4268, 0.2756], ["O", "8b", 0.2289, 0.4317, 0.4084], ["O", "8b", 0.2296, 0.4848, 0.5952]], "relaxed_in": "r²SCAN+rVV10", "starting_structure": "a calculated one from the Materials Cloud three-dimensional crystals database, as copied in the data set Massive Atomic Diversity"}, "ground_state": {"method": "r²SCAN+rVV10", "program": "dft", "energy_above_hull_meV_per_atom": 49, "magnetic_order": "none"}, "notes_on_the_results": {"notes": ["ε∞ is 3.33 and ε₀ is 12.5, and 1/ε∞ − 1/ε₀, as a mean over directions, is 0.200. The longitudinal polar modes that screen most lie between 16 and 102 meV. One mean stands for them only roughly.", "Electrons, at Γ: the conductivity mass is 1.5, and α uses ⟨√m⟩² = 1.8. Summed over the polar modes, α is 4.94, and with a mean phonon of 44 meV the length √(ħ/2mω) is 7.0 Å. The polaron is bound by 232 meV, and its mass is 13. With the band's anisotropy, the coupling is taken to add to the polaron's mass as α = 6.29 would in a round band. The polaron's mass is unsure, since at so strong a coupling it rises steeply with any error in α, and the carrier may trap itself. None of these numbers for the electrons counts as a value, since their band is so far from a parabola that the fitted conductivity mass may be far too light.", "Holes, at a point near k = (0.62, 0, 0): the conductivity mass is 2.0, and α uses ⟨√m⟩² = 2.1. Summed over the polar modes, α is 5.41, and with a mean phonon of 44 meV the length √(ħ/2mω) is 6.5 Å. The polaron is bound by 255 meV, and its mass is 13. With the band's anisotropy, the coupling is taken to add to the polaron's mass as α = 5.90 would in a round band. The polaron's mass counts as no value, since at so strong a coupling it rises steeply with any error in α, and the carrier may trap itself.", "The lowest vibration at Γ, at 6 cm⁻¹, is too near zero to tell whether the crystal would distort.", "The stiffness against its softest strain is too small, or too uncertain, to tell whether the structure is mechanically stable.", "The remaining notes are on the crystal's structure and ground state.", "The crystal's relaxation moved far from the starting structure.", "Another structure of this formula, in space group Cc, lies 22 meV per atom below the crystal."]}, "run_times": {"this_property": ["r²SCAN+rVV10 finite-difference Γ-point phonons with their ground state (20 atoms, 32 k-points): 2.2 min on 16 vCPUs (AMD EPYC).", "r²SCAN DFPT permittivity and Born charges with their ground state (20 atoms, 32 k-points, further k-points of its own for the field's response): 16 s on 16 vCPUs (AMD EPYC).", "r²SCAN+rVV10 single point with band energies, 2 runs (20 atoms, 32 k-points): 11 s (bands at 56 k-points) and 16 s (bands at 98 k-points) on 16 vCPUs (AMD EPYC).", "Together these used 46 vCPU-minutes."]}}